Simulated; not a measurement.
{"film": "RhSi", "face": "MnP-type RhSi(011)", "precursor": "[RhCl(CO)2]2", "co_reactants": ["SiH4"], "about": "A calculated cycle of thermal atomic layer deposition (ALD), in growth on one face of the film itself, so it says nothing of nucleation on another material. Its values are calculated, and use a measurement only where they say so. The precursor and the process may never have been tried, and volatility wasn't calculated. * marks an adsorbed species, (g) a gas and (s) a solid. Formulas show which atoms are joined, and no multiple bonds.", "caveat": "In rev-vdW-DF2's tests of this slab with Cl, CO and an adatom, a finer k-mesh than the energies' moved an energy of adsorption by up to 0.02 eV (1.2%), and more held layers by 0.05 eV (3.8%), where the percentages are of those energies' mean size. The film is taken to be this form of the crystal, though it may grow in another, or be amorphous.", "series": ["Thermal ALD on MnP-type RhSi(011) with SiH4, in which the metal's precursor changes", "Thermal ALD on MnP-type RhSi(011) from [RhCl(CO)2]2, in which the co-reactant changes", "Thermal ALD from [RhCl(CO)2]2 and SiH4, in which the film or its face changes"], "conditions": "[RhCl(CO)2]2 at 10 Pa for 2 s, then SiH4 at 100 Pa for 10 s, each followed by 5 s in vacuum. Single RhCl(CO)2 units are in equilibrium with larger molecules, which are taken to land as such units with no barrier.", "method": {"slab": "The slab was cut from the crystal at rev-vdW-DF2's lattice (a = 5.570, b = 3.107, c = 6.393 Å), and is 7.0 Å thick, with its lowest 50% of atoms held and Si outermost. In rev-vdW-DF2 it had the lowest surface energy of 38 endings of 9 low-index faces that aren't polar, each in its smallest cell, at chemical potentials midway between those of the film's equilibria with its two neighbouring solids.", "dft": "Plane-wave PAW DFT in our DFT code. Each adsorbed fragment and each step was calculated alone on a slab about 11 to 14 Å wide. Learned potentials proposed poses and paths, and rev-vdW-DF2 gave the structures and the adsorbates' harmonic vibrations. r²SCAN+rVV10, optB88-vdW and RPBE are single points on those. optB88-vdW is close kin to rev-vdW-DF2, so their agreement shows little. RPBE has no dispersion, and can leave a molecule unbound on those structures, which acts as a false barrier to its landing, so its kinetics means little for bulky precursors.", "network": "The steps were listed by rule: the loss of each ligand, the scissions of small fragments, chosen transfers of H and of ligands, and the ways to volatile products. A step outside that list may be faster. A metal complex or silane that any of our cycles doses is taken only in the pose in which it lands, even where a step makes it on the face. Some have a form that is lower by 0.2 to about 2 eV, so such a step can be far too slow. No step here joins C* to C2*, which can matter. ", "rates": "Harmonic transition-state theory, on the adsorbates' own modes less a saddle's lowest, with those under 50 cm⁻¹ raised to that, and ideal gases with their full entropy. There's no tunnelling, and equivalent paths count once. Diffusion and a molecule's landing in its adsorbed state are assumed to have no barrier. An atom joins or leaves a solid, with no barrier, as a bare adatom. On a flat face a lone one usually lies well above the solid, so the last ligand may leave more easily at a real step or island. A metal atom can also do so with one of the face's O, as at a kink, and in a further run with one halogen. Either can give etching, which may or may not be real. Where DFT's layers of a compound film's own elements, or of Al or Zn, gather into islands, atoms also pass straight between those and the solids, which can speed etching as well as growth, though a step's values are a lone adatom's. Other atoms first have to leave theirs.", "simulation": "Our own mean-field rate equations, with 15 sites a nm² and nothing fitted to measurements, ran from the clean face for up to 100 cycles. Residues can go on building up for thousands, so even a growth that isn't marked as still changing may later fall, or stop. By-products never return, one with a metal, Si or B but no C or H leaves no faster than its vapour pressure in that functional allows (where it isn't also a reactant, and the calculated solids and 100 Pa of O2 can make it up; RPBE's is often many powers of ten above the others', and can give false etching), and the face keeps its structure. In a cycle, residues stay on top and block the face, and a solid that their chemical potentials favour is only noted. The precursor was also run by itself, on the steps that all its cycles on this face share, and once more with its metal's carbides, nitrides, oxides and phosphides free to grow and one atomic layer of the film within reach. Any carbon of its own can also become graphite, with no barrier, in a third such run, and in no other. In those three its own O, and its N except on a nitride, are crowded as its other fragments are. No other solid has a surface of its own, so the model can miss the growth of an oxide that ends a real window. The cycles ended sooner only where they repeated exactly, or were very slow to integrate. Any others are marked as still changing if their deposit varied by over 5% plus 0.005 atoms a nm² in the last 30, unless they swing. A swing's mean can depend on the time steps. The metal and each calculated compound of the film's two elements can grow, with no barrier to nucleation or to mixing, though a bare metal atom reaches a compound only through its pure solid, and one atomic layer of the earlier film can react in each cycle, or in the whole of a reactant's run by itself. Many windows rest on that depth. Si or B that nothing takes up stays adsorbed, so its dose limits itself by assumption. Bare foreign adatoms that are under 1e-20 a site name no solid, unless the face also holds islands of them, or bare carbon chains. A gas whose solids weren't calculated is assumed to have another halide's vapour pressure: RhCl3 takes RhI3's. In rev-vdW-DF2 at 300 °C, 37 pairs of one metal's like chlorides, bromides and iodides, of which at least one was under 100 Pa, differed by a mean 0.8 powers of ten (6% of the free energy of vaporisation), and Mo's and Rh's fluorides by up to 4.", "crowding": "A fragment's binding weakens as in DFT's layers of it, or of one with the same two or more atoms other than H, and steeply beyond the densest, which a small cell can make too sharp for a large ligand. Any other, and NH3, is raised by the layer's spreading pressure times its van der Waals footprint, and if it's volatile by at most its binding. Any attraction in DFT's layers is left out, unless single atoms gather into islands. A gas with a calculated vapour pressure counts as volatile above 1e-4 Pa, a sharp switch that can itself start or stop the growth. Only this cycle's own layers lend their curves, so another cycle on this face may crowd the same fragment differently. A molecule that may lie on top of the layer takes almost no room, so one that evaporates slowly can pile up past a layer. A metal complex's saddle is raised as its reactants are, and any other by the mean of its two sides. There are no hydrogen bonds between unlike species, so NH3 and H2O are hindered too much. In 5678 of our rev-vdW-DF2 calculations of a fragment or a saddle in a layer of another, made after this rule was chosen, the mean rise was 0.52 eV, and 0.80 eV by this rule, whose mean error was 0.50 eV (77% of the rises' mean size). 40% of those layers were of O, CO, Cl or F, and 75% on pure metals. A full layer can jam, since a step's products need their whole size in it, which can give a false lack of growth. Growth can be very sensitive to those sizes: making one residue 7% smaller cut one cycle's a hundredfold, and giving fragments that differ only in H their own sizes, in place of one, moved some onsets by over 200 K, in several functionals alike. The model also assumes that H crowds only H, that bare metal atoms crowd only each other, that a co-reactant's own O, N, halogen, Si, B, Al or Zn species crowd only each other (but for O beside a halide or oxide precursor), and that all the rest crowd each other. In DFT's layers those groups do crowd each other. The assumption stands in for a real layer's defects and for reactions on top of it, so the groups' amounts can add up to more than a real face holds. One further run has a single group."}, "checks_against_measurements": ["This model missed our pass mark against published processes (70% of each outcome right, and temperatures within 50 K, better than guessing their median and 75% in order). So did an earlier version, whose cases guided its changes. It ran at its own doses, on flat faces, and is fitted to no case, but wasn't built blind to any. Growth counted, self-limited or not, at any temperature that the paper tried, unless one foreign solid stayed favoured. The figures are rev-vdW-DF2's. Its new cases are too few for a pass. Of 6 processes that grew the metal, it grew it in 3, but all of those are just old cases with one more dose. In 6 that grew an oxide or a nitride, it grew no metal, but nothing else either. For 7 precursors, its temperatures of decomposition were a mean 219 K from the published ones (42% of the absolute temperature; +162 K with its sign), or 120 K (23%; +40 K) if their carbon can become graphite, against 85 K for guessing their median. Many of the published ones are only upper bounds, and one is disputed. On the old cases, which are no test of the changes, it grew the metal in 19 of the 24 that did (RPBE in 4, and rev-vdW-DF2 in 2 if every adsorbate crowds every other), and wrongly in 3 of the 11 that didn't. It was off by 78 K (16%; +58 K) in 18 lowest reported temperatures of growth, against 47 K for guessing, and by 267 K (50%; +255 K) in 8 of decomposition, or 126 K (24%; +37 K) with graphite, against 86 K. Temperatures outside 50 to 650 °C count as those ends, and without graphite 9 of the 15 precursors didn't decompose below 650 °C. Most of the processes that grew the metal burn the ligands of Ru, Rh or Ir, and none confirms the model's growth from a chloride, or of a silicide or an aluminide.", "Against the tabulated enthalpies of 26 whole reactions of 12 precursors (halides, carbonyls and RuO₄), for each molecule of precursor, the mean absolute error was 1.57 eV (47% of the mean size) in rev-vdW-DF2, 1.59 (47%) in r²SCAN+rVV10, 1.94 (57%) in optB88-vdW and 1.76 (52%) in RPBE. Every one was too far uphill in every method, so the methods' spread doesn't show this error. VASP repeated three of them in all but RPBE, and was a further 0.05 to 0.36 eV uphill (2% to 13% of the error). In rev-vdW-DF2, 93 differences between them of over 0.3 eV (5.1 on average) were 15% off, and 95% had the right sign. So rev-vdW-DF2 missed our pass mark (0.5 eV and 15%). For 3 that burn two precursors' ligands, the mean absolute error was 5.53 eV (8.9% of the mean size) in rev-vdW-DF2, 4.46 (7.1%) in r²SCAN+rVV10, 5.67 (9.1%) in optB88-vdW and 4.88 (7.8%) in RPBE. So rev-vdW-DF2 missed our pass mark (the same).", "Against 15 barriers of small molecules on Ru, Rh, Ir and NiAl, derived from measurements (three are those of functionals that match molecular beams, one of them RPBE), the mean absolute error was 0.41 eV (46% of the mean size) in rev-vdW-DF2, 0.50 (55%) in r²SCAN+rVV10, 0.35 (39%) in optB88-vdW and 0.16 (18%) in RPBE. On average rev-vdW-DF2 put the 7 from the gas 0.56 eV (77%) too low, the 5 splittings on the surface 0.29 eV (31%) too low and the 3 recombinations 0.28 eV (22%) too high. In rev-vdW-DF2, 29 differences between them of over 0.2 eV (0.87 on average) were 58% off, and 86% had the right sign. So rev-vdW-DF2 missed our pass mark (0.2 eV and 25%, with differences under 50% off and 85% right in sign). RPBE met it. Trends between faces are barely tested. No measured case had a halogen, a precursor or a large ligand, or was on Mo or a silicide.", "Against 9 binding energies of H, O and small molecules on Ru, Rh and Ir, derived from measurements, the mean absolute error was 0.33 eV (29% of the mean size) in rev-vdW-DF2, 0.49 (43%) in r²SCAN+rVV10, 0.33 (29%) in optB88-vdW and 0.29 (25%) in RPBE. In rev-vdW-DF2, all of them were too strong. RPBE's error is mostly that of NH₃ and two alkanes, which it binds too weakly or not at all. In rev-vdW-DF2, 7 differences between them of over 0.2 eV (0.61 on average) were 25% off, and 100% had the right sign. So rev-vdW-DF2 missed our pass mark (0.2 eV and 25%, with differences under 50% off and 85% right in sign). Trends between faces are barely tested. No measured case had a halogen, a precursor or a large ligand, or was on Mo or a compound."], "this_network": {"fragments": 58, "steps": {"with a saddle": 87, "with no saddle on their lowest proposed path": 2, "with an estimated top": 2, "dropped, since a fragment of theirs falls apart by itself": 1}, "layers": 16}, "how_steps_are_given": "Each functional's list is the reaction energy and the barrier (electronic, in eV), and log10 of the rate constant per second at 200, 300 and 400 °C. All are for the bare face, and count from reactants that lie apart, so crowding changes them. A rate is the constant times each reactant's coverage, and a landing's is for one site at its dose's pressure. The bonds and the prefactor are rev-vdW-DF2's, and the prefactor goes with the electronic barrier at 300 °C. The lists of fastest steps rank only scissions, chosen transfers and desorption, and not additions or most other reverse steps, which may be faster.", "cycle": {"simulation": "rev-vdW-DF2's at 275 °C", "outcome": "self-limited growth; a dose converts or removes nearly all of the main solid within reach, so the amounts may depend on that assumed depth", "its last cycle's balance for each Rh atom, to two figures, without traces but with side reactions, which an endless supply of gas can make huge": "0.41 [RhCl(CO)2]2(g) + 0.17 RhCl(CO)2(g) + 1.8 SiH4(g) → 0.33 Rh3Si4(s) + 0.069 SiHCl3(g) + 0.37 SiCl2(g) + 2 CO(g) + 3.5 H2(g)", "route": "One closed route along that cycle's net flows, for one unit of Rh3Si4. Others run beside it, so its net reaction needn't be the balance.", "net": {"reaction": "3/2 [RhCl(CO)2]2(g) + 11/2 SiH4(g) → Rh3Si4(s) + 3/2 SiCl2(g) + 6 CO(g) + 11 H2(g)", "electronic energy, and free energy at 200, 300 and 400 °C with each gas at 1 bar, in eV": {"rev-vdW-DF2": [-0.96, -8.41, -9.8, -11.21], "r²SCAN+rVV10": [-0.32, -7.77, -9.17, -10.57], "optB88-vdW": [-0.34, -7.79, -9.18, -10.59], "RPBE": [0.16, -7.29, -8.68, -10.09]}, "agreement": "The functionals agree on the sign at 300 °C, where they differ by up to 1.12 eV, or 12% of its mean size.", "by_other_methods": {"about": "Enthalpy at 298 K, partly from measurement. The gases and the solid's free atoms are in each method, in Gaussians, with rev-vdW-DF2's vibrations. The atoms condense by their elements' measured enthalpies of sublimation (CRC Handbook, 2000), and a compound forms from its elements in rev-vdW-DF2. It has no spin–orbit coupling, whose lowering of a heavy atom would put deposition further downhill. No rate or simulation uses it. Against the tabulated enthalpies of 12 reductions of gaseous halides and oxides by H₂, the mean absolute error was 0.46 eV (20% of the mean size) in ωB97M-V, 0.55 (23%) in ωB97M(2) and 0.35 (15%) in CCSD(T). So ωB97M-V missed our pass mark (0.5 eV and 15%). On the 26 reactions by which the slabs' methods were checked, the mean absolute error was 0.72 eV (21% of the mean size) in ωB97M-V, 0.85 (25%) in ωB97M(2) and 0.32 (9.4%) in CCSD(T). On the 3 that burn ligands, the mean absolute error was 1.68 eV (2.7% of the mean size) in ωB97M-V, 1.68 (2.7%) in ωB97M(2) and 0.32 (2.1%) in CCSD(T) (on the 1 that gave a value). No scored case had Rh or Ir.", "enthalpy_at_25_°C_eV": {"ωB97M-V": -3.99, "ωB97M(2)": -2.2}}}, "doses": [{"dose": "[RhCl(CO)2]2", "sum": "3/2 [RhCl(CO)2]2(g) + 3/2 Si* → 3/2 Rh2Si(s) + 6 CO(g) + 3 Cl*", "steps": [{"step": "[RhCl(CO)2]2(g) → 2 RhCl(CO)2*", "times": "3/2", "rev-vdW-DF2": [-4.66, 0.0, 3.6, 3.6, 3.5], "r²SCAN+rVV10": [-5.03, 0.0, 3.6, 3.6, 3.5], "optB88-vdW": [-4.49, 0.0, 3.6, 3.6, 3.5], "RPBE": [-2.18, 0.0, 3.6, 3.5, 2.6]}, {"step": "RhCl(CO)2* → RhCl(CO)* + CO*", "times": "3", "note": "Its top is the highest of several saddles.", "rev-vdW-DF2": [0.12, 0.51, 8.0, 8.9, 9.6], "r²SCAN+rVV10": [0.22, 0.55, 7.5, 8.5, 9.3], "optB88-vdW": [0.07, 0.41, 9.1, 9.8, 10.4], "RPBE": [0.08, 0.13, 12.0, 12.2, 12.4], "bonds_at_the_saddle": "Rh–C 2.22 Å", "log10_prefactor": 13.4}, {"step": "RhCl(CO)* → RhCl* + CO*", "times": "3", "rev-vdW-DF2": [0.61, 0.98, 2.4, 4.2, 5.5], "r²SCAN+rVV10": [0.7, 1.0, 2.2, 4.0, 5.3], "optB88-vdW": [0.59, 0.94, 2.9, 4.6, 5.8], "RPBE": [0.66, 0.83, 4.0, 5.5, 6.6], "bonds_at_the_saddle": "Rh–C 2.67 Å", "log10_prefactor": 12.8}, {"step": "RhCl* → Rh* + Cl*", "times": "3", "rev-vdW-DF2": [0.05, 0.26, 9.7, 10.2, 10.5], "r²SCAN+rVV10": [0.08, 0.34, 8.9, 9.5, 10.0], "optB88-vdW": [0.02, 0.26, 9.7, 10.2, 10.5], "RPBE": [-0.12, 0.24, 10.0, 10.4, 10.7], "bonds_at_the_saddle": "Rh–Cl 2.38 Å", "log10_prefactor": 12.5}, {"step": "CO* → CO(g)", "times": "6", "rev-vdW-DF2": [1.28, 1.28, 3.1, 5.3, 6.8], "r²SCAN+rVV10": [1.32, 1.32, 2.7, 5.0, 6.5], "optB88-vdW": [1.23, 1.23, 3.6, 5.7, 7.2], "RPBE": [0.81, 0.81, 8.1, 9.4, 10.4], "log10_prefactor": 16.6}, {"step": "Rh* → Rh(s)", "times": "3", "reaction_energy_eV": {"rev-vdW-DF2": -0.7, "r²SCAN+rVV10": -0.77, "optB88-vdW": -0.65, "RPBE": -0.54}}, {"step": "3/4 Rh(s) + Si* → 1/4 Rh3Si4(s)", "times": "4", "reaction_energy_eV": {"rev-vdW-DF2": -0.84, "r²SCAN+rVV10": -1.01, "optB88-vdW": -0.78, "RPBE": -0.84}}, {"step": "Rh3Si4(s) → 3 RhSi(s) + Si*", "reaction_energy_eV": {"rev-vdW-DF2": -0.31, "r²SCAN+rVV10": -0.2, "optB88-vdW": -0.33, "RPBE": -0.3}}, {"step": "5/2 RhSi(s) → 1/2 Rh5Si3(s) + Si*", "times": "6/5", "reaction_energy_eV": {"rev-vdW-DF2": 0.69, "r²SCAN+rVV10": 0.85, "optB88-vdW": 0.67, "RPBE": 0.67}}, {"step": "2 Rh5Si3(s) → 5 Rh2Si(s) + Si*", "times": "3/10", "reaction_energy_eV": {"rev-vdW-DF2": 0.78, "r²SCAN+rVV10": 0.89, "optB88-vdW": 0.72, "RPBE": 0.79}}]}, {"dose": "SiH4", "sum": "3/2 Rh2Si(s) + 11/2 SiH4(g) + 3 Cl* → Rh3Si4(s) + 3/2 SiCl2(g) + 11 H2(g) + 3/2 Si*", "steps": [{"step": "SiH4(g) → SiH4*", "times": "11/2", "rev-vdW-DF2": [-0.42, 0.0, 5.2, 5.1, 5.1], "r²SCAN+rVV10": [-0.51, 0.0, 5.2, 5.1, 5.1], "optB88-vdW": [-0.37, 0.0, 5.2, 5.1, 5.1], "RPBE": [0.14, 0.14, 1.1, 1.6, 1.9]}, {"step": "SiH4* → SiH3* + H*", "times": "11/2", "rev-vdW-DF2": [-1.01, 0.09, 12.1, 12.3, 12.4], "r²SCAN+rVV10": [-1.13, 0.12, 11.8, 12.0, 12.2], "optB88-vdW": [-0.97, 0.05, 12.5, 12.6, 12.7], "RPBE": [-0.95, 0.05, 12.5, 12.6, 12.7], "bonds_at_the_saddle": "Si–H 1.60 Å", "log10_prefactor": 13.1}, {"step": "SiH3* → SiH2* + H*", "times": "11/2", "rev-vdW-DF2": [-0.09, 0.2, 11.1, 11.4, 11.6], "r²SCAN+rVV10": [-0.11, 0.19, 11.1, 11.4, 11.7], "optB88-vdW": [-0.14, 0.19, 11.1, 11.4, 11.7], "RPBE": [-0.1, 0.2, 11.0, 11.4, 11.6], "bonds_at_the_saddle": "Si–H 1.99 Å", "log10_prefactor": 13.1}, {"step": "SiH2* + Cl* → SiH2Cl*", "times": "11/2", "rev-vdW-DF2": [0.14, 0.24, 9.7, 10.1, 10.5], "r²SCAN+rVV10": [0.15, 0.27, 9.4, 9.9, 10.3], "optB88-vdW": [0.2, 0.27, 9.4, 9.9, 10.2], "RPBE": [0.21, 0.32, 8.8, 9.4, 9.8], "bonds_at_the_saddle": "Si–Cl 2.59 Å", "log10_prefactor": 12.2}, {"step": "SiH2Cl* → SiHCl* + H*", "times": "11/2", "rev-vdW-DF2": [-0.07, 0.4, 9.8, 10.4, 10.9], "r²SCAN+rVV10": [-0.1, 0.44, 9.3, 10.0, 10.6], "optB88-vdW": [-0.13, 0.41, 9.6, 10.3, 10.8], "RPBE": [-0.14, 0.37, 10.1, 10.7, 11.2], "bonds_at_the_saddle": "Si–H 2.38 Å", "log10_prefactor": 13.9}, {"step": "SiHCl* → SiCl* + H*", "times": "4", "rev-vdW-DF2": [0.07, 8.4, 9.2, 9.8], "r²SCAN+rVV10": [0.09, 0.53, 8.0, 8.9, 9.5], "optB88-vdW": [0.06, 0.57, 7.6, 8.6, 9.3], "RPBE": [-0.14, 0.35, 9.9, 10.5, 10.9], "bonds_at_the_saddle": "Si–H 1.99 Å", "log10_prefactor": 13.5}, {"step": "SiCl* → Cl* + Si*", "times": "4", "rev-vdW-DF2": [-0.34, 0.39, 8.2, 8.9, 9.4], "r²SCAN+rVV10": [-0.35, 0.46, 7.4, 8.3, 8.9], "optB88-vdW": [-0.38, 0.4, 8.0, 8.7, 9.3], "RPBE": [-0.28, 7.1, 8.0, 8.6], "bonds_at_the_saddle": "Si–Cl 2.31 Å", "log10_prefactor": 12.3}, {"step": "SiHCl* + Cl* → SiHCl2*", "times": "3/2", "rev-vdW-DF2": [0.26, 0.31, 9.1, 9.7, 10.1], "r²SCAN+rVV10": [0.27, 0.32, 9.0, 9.6, 10.0], "optB88-vdW": [0.31, 0.34, 8.8, 9.4, 9.9], "RPBE": [0.35, 0.41, 8.0, 8.8, 9.3], "bonds_at_the_saddle": "Cl–Si 2.40 Å", "log10_prefactor": 12.4}, {"step": "SiHCl2* → SiCl2* + H*", "times": "3/2", "rev-vdW-DF2": [-0.15, 0.34, 10.1, 10.7, 11.1], "r²SCAN+rVV10": [-0.17, 0.39, 9.7, 10.3, 10.8], "optB88-vdW": [-0.2, 0.36, 10.0, 10.6, 11.0], "RPBE": [-0.19, 0.33, 10.3, 10.9, 11.3], "bonds_at_the_saddle": "Si–H 2.40 Å", "log10_prefactor": 13.7}, {"step": "SiCl2* → SiCl2(g)", "times": "3/2", "rev-vdW-DF2": [2.71, 2.71, -10.9, -6.1, -2.8], "r²SCAN+rVV10": [3.11, 3.11, -15.2, -9.6, -5.7], "optB88-vdW": [2.66, 2.66, -10.4, -5.7, -2.4], "RPBE": [1.89, 1.89, -2.3, 1.0, 3.3], "log10_prefactor": 17.7}, {"step": "5 Rh2Si(s) + Si* → 2 Rh5Si3(s)", "times": "3/10", "reaction_energy_eV": {"rev-vdW-DF2": -0.78, "r²SCAN+rVV10": -0.89, "optB88-vdW": -0.72, "RPBE": -0.79}}, {"step": "1/2 Rh5Si3(s) + Si* → 5/2 RhSi(s)", "times": "6/5", "reaction_energy_eV": {"rev-vdW-DF2": -0.69, "r²SCAN+rVV10": -0.85, "optB88-vdW": -0.67, "RPBE": -0.67}}, {"step": "3 RhSi(s) + Si* → Rh3Si4(s)", "reaction_energy_eV": {"rev-vdW-DF2": 0.31, "r²SCAN+rVV10": 0.2, "optB88-vdW": 0.33, "RPBE": 0.3}}, {"step": "2 H* → H2*", "times": "11", "note": "Its top is the highest of several saddles.", "rev-vdW-DF2": [0.52, 0.73, 6.4, 7.7, 8.5], "r²SCAN+rVV10": [0.69, 0.84, 5.3, 6.7, 7.7], "optB88-vdW": [0.55, 0.88, 4.9, 6.4, 7.5], "RPBE": [0.46, 0.84, 5.3, 6.7, 7.7], "bonds_at_the_saddle": "H–H 1.30 Å", "log10_prefactor": 14.1}, {"step": "H2* → H2(g)", "times": "11", "rev-vdW-DF2": [0.05, 0.05, 11.7, 11.7, 11.6], "r²SCAN+rVV10": [0.05, 0.05, 11.7, 11.7, 11.6], "optB88-vdW": [0.07, 0.07, 11.6, 11.5, 11.5], "RPBE": [-0.01, 0.0, 12.4, 12.3, 12.1], "log10_prefactor": 12.2}]}]}, "competing_reactions": {"fastest_steps_of_each_reactant_and_ligand": {"RhCl(CO)2*": [{"step": "RhCl(CO)2* → Rh(CO)2* + Cl*, with no saddle by assumption", "note": "Many starts of RhCl(CO)2* fell apart as they relaxed on the learned potential PET-MAD, so the simulation lets it split and rejoin with no saddle, beside any path that has one. DFT didn't test that.", "reaction_energy_eV": {"rev-vdW-DF2": -0.63, "r²SCAN+rVV10": -0.65, "optB88-vdW": -0.7, "RPBE": -0.94}}, {"step": "RhCl(CO)2* → Rh(CO)2* + Cl*", "rev-vdW-DF2": [-0.63, 0.17, 11.2, 11.5, 11.7], "r²SCAN+rVV10": [-0.65, 0.21, 10.7, 11.1, 11.4], "optB88-vdW": [-0.7, 0.09, 12.0, 12.2, 12.3], "RPBE": [-0.94, 0.06, 12.4, 12.5, 12.6], "bonds_at_the_saddle": "Rh–Cl 3.19 Å", "log10_prefactor": 13.0}, {"step": "RhCl(CO)2* → RhCl(CO)* + CO*", "values": "as above"}, {"step": "RhCl(CO)2* → RhCl(CO)2(g)", "rev-vdW-DF2": [3.52, 3.52, -18.5, -12.1, -7.7], "r²SCAN+rVV10": [3.83, 3.83, -21.8, -14.8, -10.0], "optB88-vdW": [3.46, 3.46, -17.8, -11.6, -7.2], "RPBE": [2.0, 2.0, -2.3, 1.3, 3.7], "log10_prefactor": 18.8}], "SiH4*": [{"step": "SiH4* → SiH3* + H*", "values": "as above"}, {"step": "SiH4* → SiH4(g)", "rev-vdW-DF2": [0.42, 0.42, 11.1, 11.7, 12.1], "r²SCAN+rVV10": [0.51, 0.51, 10.1, 10.9, 11.5], "optB88-vdW": [0.37, 0.37, 11.6, 12.2, 12.5], "RPBE": [-0.14, 0.0, 13.0, 13.1, 13.1], "log10_prefactor": 15.4}, {"step": "SiH4* + Cl* → SiH3* + HCl*", "rev-vdW-DF2": [0.3, -1.7, 1.0, 2.9], "r²SCAN+rVV10": [0.33, 1.61, -2.8, 0.1, 2.1], "optB88-vdW": [0.4, 1.53, -1.9, 0.8, 2.8], "RPBE": [0.38, 1.44, -1.0, 1.6, 3.4], "bonds_at_the_saddle": "Si–H 1.95 Å, H–Cl 1.61 Å", "log10_prefactor": 14.3}], "CO*": [{"step": "CO* → CO(g)", "values": "as above"}, {"step": "CO* → C* + O*", "rev-vdW-DF2": [1.58, 2.48, -13.8, -9.2, -6.0], "r²SCAN+rVV10": [1.52, 2.57, -14.7, -10.0, -6.7], "optB88-vdW": [1.5, 2.41, -13.0, -8.6, -5.5], "RPBE": [1.65, 2.48, -13.8, -9.2, -6.0], "bonds_at_the_saddle": "C–O 2.26 Å", "log10_prefactor": 12.6}]}, "the_precursor_alone": {"about": "One dose and purge of the precursor on the clean face at 400 °C, in rev-vdW-DF2's simulation.", "gases_given_off_less_taken_up_per_nm2": {"CO(g)": 49, "RhCl(CO)2(g)": -13, "[RhCl(CO)2]2(g)": -5.9, "Cl2(g)": 4.9, "SiCl4(g)": 1.2}, "left_on_each_nm2": {"Cl*": 9.1, "SiCl3*": 0.31, "Rh*": 0.093}, "doubt": "For its gases to leave at 400 °C, the model's crowding has to weaken their binding: Cl2's by at least 2.2 eV. On a real face they may stay, or react in another way.", "one_of_its_routes": "RhCl(CO)2(g) → Rh(s) + 1/2 Cl2(g) + 2 CO(g)", "steps": [{"step": "RhCl(CO)2(g) → RhCl(CO)2*", "rev-vdW-DF2": [-3.52, 0.0, -1.6, 0.5, 2.0], "r²SCAN+rVV10": [-3.83, 0.0, -2.8, -0.5, 1.1], "optB88-vdW": [-3.46, 0.0, -1.8, 0.4, 1.8], "RPBE": [-2.0, 0.0, 1.5, 3.0, 3.6]}, {"step": "RhCl(CO)2* → RhCl(CO)* + CO*", "values": "as above"}, {"step": "RhCl(CO)* → RhCl* + CO*", "values": "as above"}, {"step": "RhCl* → Rh* + Cl*", "values": "as above"}, {"step": "CO* → CO(g)", "times": "2", "values": "as above"}, {"step": "2 Cl* → Cl2(g)", "times": "1/2", "note": "No minimum was found for Cl2*, whose pieces stand for it.", "rev-vdW-DF2": [4.43, 4.43, -31.4, -23.3, -17.6], "r²SCAN+rVV10": [4.84, 4.84, -35.8, -26.9, -20.7], "optB88-vdW": [4.54, 4.54, -32.5, -24.2, -18.4], "RPBE": [4.0, 4.0, -26.8, -19.5, -14.4], "log10_prefactor": 15.7}, {"step": "Rh* → Rh(s)", "values": "as above"}]}, "by_thermodynamics": {"about": "Each reactant's most favourable overall reaction by itself or with the film, whatever its rate, among the calculated solids and this network's gases, by rev-vdW-DF2's free energy at 300 °C.", "[RhCl(CO)2]2": {"reaction": "37/4 RhSi(s) + [RhCl(CO)2]2(g) → 9/4 Rh5Si3(s) + 2 SiO2(s) + 4 C(s) + 1/2 SiCl4(g)", "electronic energy, and free energy at 200, 300 and 400 °C with each gas at 1 bar, in eV": {"rev-vdW-DF2": [-11.32, -10.15, -9.94, -9.7], "r²SCAN+rVV10": [-12.28, -11.12, -10.9, -10.67], "optB88-vdW": [-11.66, -10.49, -10.28, -10.05], "RPBE": [-8.45, -7.28, -7.06, -6.83]}, "agreement": "The functionals agree on the sign at 300 °C, where they differ by up to 3.84 eV, or 40% of its mean size."}, "SiH4": {"reaction": "3 RhSi(s) + SiH4(g) → Rh3Si4(s) + 2 H2(g)", "electronic energy, and free energy at 200, 300 and 400 °C with each gas at 1 bar, in eV": {"rev-vdW-DF2": [-0.26, -0.77, -0.87, -0.97], "r²SCAN+rVV10": [-0.26, -0.77, -0.87, -0.97], "optB88-vdW": [-0.15, -0.66, -0.75, -0.85], "RPBE": [-0.06, -0.58, -0.67, -0.77]}, "agreement": "The functionals agree on the sign at 300 °C, where they differ by up to 0.20 eV, or 25% of its mean size."}}, "decomposition_in_the_gas": {"method": "Single points in Gaussian bases in our DFT code, on PBE0-D3(BJ) structures, for the single steps that a search with the learned potential OrbMol-v2 found likeliest. Saddles have transition-state theory's rates, and bonds that break without one a ceiling, from rejoining at every collision. The rates are for 10 Pa of the vapour in 100 Pa of N2, and are forward ones alone, so less is lost where the products rejoin. Surfaces, chains and routes of several steps aren't counted, and can be far faster. Against 5 measured rates of silanes' and aluminium alkyls' eliminations at high pressure, the rates were off by a mean factor of 18.1 in ωB97M-V, 19.8 in PBE0-D3(BJ) and 86.0 in r²SCAN-D4. As free-energy barriers, in ωB97M-V, 8 differences between them of over 0.2 eV (0.68 on average) were 29% off, and 100% had the right sign. So ωB97M-V missed our pass mark (tenfold, with differences under 50% off and 85% right in sign). No transition metal's rate was checked, nor the slowing at low pressure. These rates aren't in the simulation.", "[RhCl(CO)2]2": {"fastest_at_400_°C": "Rh2Cl2(CO)4 → Rh2Cl2(CO)3 + CO", "log10 of a ceiling on the calculated channels' forward rate per second at 200, 300 and 400 °C": {"ωB97M-V": [-3.2, 0.6, 3.3], "PBE0-D3(BJ)": [-6.4, -2.0, 1.1], "r²SCAN-D4": [-8.6, -3.8, -0.5], "ωB97M(2)": [-6.1, -1.8, 1.2]}, "notes_on_the_results": {"doubts": ["The splitting of Rh2Cl2(CO)4 isn't counted as decomposition. In ωB97M-V, under 0.1% of the formula units in 10 Pa are single RhCl(CO)2 at 100 °C, and 0.156% at 400 °C. The total lacks their reactions with each other, and the oligomers' own channels, but for a neutral ligand's loss."]}}, "SiH4": {"fastest_at_400_°C": "SiH4 → SiH2 + H2", "doubts": ["This molecule is one of the check's. At 837 °C and high pressure, ωB97M-V's rate for single molecules is 7.4 times too slow."], "log10 of the calculated channels' forward rate per second at 200, 300 and 400 °C": {"ωB97M-V": [-13.9, -9.4, -6.3], "PBE0-D3(BJ)": [-14.8, -10.2, -6.9], "r²SCAN-D4": [-15.2, -10.5, -7.2], "ωB97M(2)": [-14.9, -10.2, -7.0], "CCSD(T)": [-14.4, -9.8, -6.7]}}}}, "simulated_growth": {"about": "Simulated every 25 °C. Growth is the metal's atoms a nm² in the last cycle, and counts from 0.15. It's unlimited, as in chemical vapour deposition, if it's over 30 or if a dose of the precursor by itself still deposits over a quarter as much after 200 to 1,900 s of it, on the shared steps, which lack any traps or routes that this cycle's add. That deposit may then still be changing, by tenfold or more. What one reactant deposits otherwise is named at about that share, and etching is a net loss of the metal. Such rates assume an endless supply of gas. Self-limited growth needn't be saturated, since the cycle may clear the residues that stop a reactant by itself. A window is where growth is self-limited, the metal's share of the deposit is within 9 at.% of the film's, the precursor doesn't go on depositing with its residues, and no foreign solid is named. One is named only if it's favoured at the end of every dose (in unlimited growth, of the precursor's), among the elements and the incomplete set of compounds, nearly all binary, that were calculated. The face also has to hold over one atom a nm² of each of its foreign elements, even if only in whole ligands, so a solid may be favoured within a window too. Of several, the one that gains most for each of its atoms is named, though another may be more stable. All four functionals put every checked deposition from a halide, a carbonyl or RuO4 too far uphill, by about half of its enthalpy's mean size, so a lack of growth, or etching, may be false even where they agree.", "doubt": "At 125 and 225 to 650 °C in rev-vdW-DF2; 150 and 250 to 650 °C in r²SCAN+rVV10; 200 to 650 °C in optB88-vdW; 250 to 650 °C in RPBE the deposit's ratio of Si to Rh is over an eighth off 1, so some or all of it is another silicide or the metal, though it counts as RhSi. Any metal from the precursor by itself grows at this compound face's rates, though it would soon cover the face, so such growth may be false. The precursor's carbon has no sink in the model's main runs, so any that stays shuts the face, and limits the growth by assumption. A lack of deposition by the precursor alone, or a window's upper end, is therefore no sign that it's stable. In the other limit, if its carbon can also become graphite with no barrier, which may be too easy, the precursor alone first goes on depositing at 325 °C in rev-vdW-DF2. Only bare C atoms and chains become graphite, so any other fragments can jam the face, and delay that by over 100 K. RhCl3 (which is assumed to be as volatile as RhI3) leaves as fast as its vapour pressure in the model allows at 550 to 625 °C in r²SCAN+rVV10. That rate is an upper bound, and the pressure can be several powers of ten off, so any etching, onset or end of growth there is unsure. In rev-vdW-DF2 at 275 °C more of the metal goes into Rh3Si4 than into RhSi. It counts as the film because the whole deposit is within 9 at.% of its composition. In rev-vdW-DF2 at 250 to 400 °C a dose converts or removes nearly all of the main solid in the one layer within reach, so with a deeper reach it might go on. Near or below the simulated amounts of Cl*, DFT's layers rebuild the face or react, so their saturation is unsure, and a real face may go on reacting.", "rev-vdW-DF2": {"outcomes": {"50 to 100 °C": "no growth of RhSi", "125 °C": "self-limited growth", "150 °C": "no growth of RhSi", "175 °C": "self-limited growth, with solid SiO2 favoured", "200 °C": "self-limited growth, with solid SiC favoured", "250 to 350 °C": "self-limited growth; a dose converts or removes nearly all of the main solid within reach, so the amounts may depend on that assumed depth", "375 to 500 °C": "unlimited growth; a dose converts or removes nearly all of the main solid within reach, so the amounts may depend on that assumed depth", "525 to 650 °C": "unlimited growth"}, "°C": [100, 150, 200, 250, 300, 350, 400], "Rh in a cycle": [0, 0.073, 3.5, 26, 27, 29, 41], "Si in a cycle": [0, 0.097, 4.6, 34, 36, 38, 54], "Rh from the precursor alone, with no sink for its carbon": [0.01, 0.021, 0, 0.0072, 0.087, 1.1, 11], "Rh from the precursor alone, if its residues can form solids, and its carbon graphite, with no barrier": [0.01, 0.021, 0, 0.0072, 0.087, 1.1, 11], "C left in broken ligands by its first dose": [0, 0, 0, 0, 0, 0, 0], "at_100_°C_where_the_cycles_give_no_growth": {"left_on_each_nm2": {"Si*": 15, "Rh(CO)2*": 3.5, "Rh(CO)*": 0.28}, "most_limiting_step": "None was found within a few cycles, but making Rh(CO)2* → Rh(CO)* + CO* ten times faster both ways helps later. Over the last 20 of 200 more cycles the mean growth is 0.0023 with that haste, and 0.00063 without. No other step was followed so long."}}, "r²SCAN+rVV10": {"outcomes": {"50 to 125 °C": "no growth of RhSi", "150 °C": "self-limited growth", "175 °C": "no growth of RhSi, with solid SiO2 favoured", "200 to 225 °C": "self-limited growth, with solid SiC favoured", "275 to 400 °C": "self-limited growth; a dose converts or removes nearly all of the main solid within reach, so the amounts may depend on that assumed depth", "425 to 600 °C": "unlimited growth; a dose converts or removes nearly all of the main solid within reach, so the amounts may depend on that assumed depth", "625 to 650 °C": "unlimited growth"}, "°C": [100, 150, 200, 250, 300, 350, 400], "Rh in a cycle": [0, 0.9, 0.96, 5.3, 25, 26, 28], "Si in a cycle": [0, 1.2, 1.3, 7.1, 33, 34, 37], "Rh from the precursor alone, with no sink for its carbon": [0, 0, 0.016, 0, 0.0066, 0.055, 0.59], "Rh from the precursor alone, if its residues can form solids, and its carbon graphite, with no barrier": [0, 0, 0.016, 0, 0.0066, 0.055, 0.59], "C left in broken ligands by its first dose": [0, 0, 0, 0, 0, 0, 0], "at_125_°C_where_the_cycles_give_no_growth": {"left_on_each_nm2": {"Si*": 14, "Rh(CO)2*": 3.1, "Rh(CO)*": 0.54, "SiCl*": 0.41}}}, "optB88-vdW": {"outcomes": {"50 to 100 °C": "no growth of RhSi", "125 °C": "no growth of RhSi, with solid SiO2 favoured", "150 °C": "self-limited growth, with solid SiO2 favoured", "175 °C": "self-limited growth, with solid SiC favoured", "225 to 350 °C": "self-limited growth; a dose converts or removes nearly all of the main solid within reach, so the amounts may depend on that assumed depth", "375 to 525 °C": "unlimited growth; a dose converts or removes nearly all of the main solid within reach, so the amounts may depend on that assumed depth", "550 to 650 °C": "unlimited growth"}, "°C": [100, 150, 200, 250, 300, 350, 400], "Rh in a cycle": [0.017, 0.25, 7.2, 26, 27, 29, 39], "Si in a cycle": [0.023, 0.34, 9.7, 34, 35, 38, 52], "Rh from the precursor alone, with no sink for its carbon": [0.017, 0, 0, 0.009, 0.036, 0.48, 4.8], "Rh from the precursor alone, if its residues can form solids, and its carbon graphite, with no barrier": [0.017, 0, 0, 0.009, 0.036, 0.48, 4.8], "C left in broken ligands by its first dose": [0, 0, 0, 0, 0, 0, 0], "at_125_°C_where_the_cycles_give_no_growth": {"left_on_each_nm2": {"Si*": 15, "Rh(CO)2*": 3.6, "Rh(CO)*": 0.16}, "most_limiting_step": "CO* → CO(g), in the dose and purge of [RhCl(CO)2]2. Its barrier on the bare face is 1.23 eV. Made ten times faster both ways, it raises the growth a few cycles later from 0.054 to 0.093, the most of 15 tried that pile up no residue. Over the last 20 of 200 more cycles the mean growth is 0.093 with that haste, and 0.054 without."}}, "RPBE": {"outcomes": {"50 to 75 °C": "no growth of RhSi", "175 to 475 °C": "self-limited growth; a dose converts or removes nearly all of the main solid within reach, so the amounts may depend on that assumed depth", "500 to 650 °C": "unlimited growth; a dose converts or removes nearly all of the main solid within reach, so the amounts may depend on that assumed depth"}, "°C": [100, 150, 200, 250, 300, 350, 400], "Rh in a cycle": [0.23, 3.5, 9.0, 16, 20, 21, 22], "Si in a cycle": [0.23, 3.5, 9.3, 19, 27, 28, 30], "Rh from the precursor alone, with no sink for its carbon": [0.025, 0, 0, 0, 0.017, 0.14, 0.76], "Rh from the precursor alone, if its residues can form solids, and its carbon graphite, with no barrier": [0.025, 0, 0, 0, 0.017, 0.14, 0.76], "still_changing_in_the_last_cycle": "50 to 75 °C", "C left in broken ligands by its first dose": [0, 0, 0, 0, 0, 0, 0], "at_75_°C_where_the_cycles_give_no_growth": {"left_on_each_nm2": {"SiCl2*": 4.2, "Rh(CO)2*": 2.1, "Rh(CO)*": 1.2, "RhCl(CO)*": 0.53}, "most_limiting_step": "None was found within a few cycles, but making SiCl3* + H* → SiHCl3* ten times faster both ways helps later. Over the last 20 of 200 more cycles the mean growth is 0.081 with that haste, and 0.052 without. No other step was followed so long."}}, "rev-vdW-DF2, if every adsorbate crowds every other": {"50 to 125 °C": "no growth of RhSi", "200 to 250 °C": "no growth of RhSi", "275 to 325 °C": "self-limited growth, off the film's composition", "350 to 375 °C": "self-limited growth; a dose converts or removes nearly all of the main solid within reach, so the amounts may depend on that assumed depth", "400 to 475 °C": "unlimited growth; a dose converts or removes nearly all of the main solid within reach, so the amounts may depend on that assumed depth", "500 to 650 °C": "unlimited growth"}, "rev-vdW-DF2, if a metal atom can join or leave the film with one halogen, as at a kink": {"50 to 100 °C": "no growth of RhSi", "125 °C": "self-limited growth", "150 °C": "no growth of RhSi", "175 °C": "self-limited growth, with solid SiO2 favoured", "200 °C": "self-limited growth, with solid SiC favoured", "250 to 350 °C": "self-limited growth; a dose converts or removes nearly all of the main solid within reach, so the amounts may depend on that assumed depth", "375 to 500 °C": "unlimited growth; a dose converts or removes nearly all of the main solid within reach, so the amounts may depend on that assumed depth", "525 to 650 °C": "unlimited growth"}}, "one_simulated_cycle": {"about": "Cycle 4 of rev-vdW-DF2's simulation at 275 °C, on each nm². Only the largest amounts are given.", "doses": [{"dose": "[RhCl(CO)2]2", "gases_given_off_less_taken_up": {"CO(g)": 52, "[RhCl(CO)2]2(g)": -11, "SiCl2(g)": 4.8, "RhCl(CO)2(g)": -4.5, "SiCl4(g)": 0.14}, "left_after_its_purge": {"Cl*": 10, "SiCl3*": 3.3}, "change_in_solids": {"Rh2Si(s)": 16, "Rh3Si4(s)": -2.1, "Rh(s)": 1.7}}, {"dose": "SiH4", "gases_given_off_less_taken_up": {"H2(g)": 92, "SiH4(g)": -46, "SiCl2(g)": 4.8, "SiHCl3(g)": 1.8, "HCl(g)": 1.0}, "left_after_its_purge": {"Si*": 15, "Cl*": 3.8}, "change_in_solids": {"Rh2Si(s)": -16, "Rh3Si4(s)": 11, "Rh(s)": -1.7}}]}, "simulated_window_up_to_400_°C": {"rev-vdW-DF2": "125 and 225 to 350 °C", "r²SCAN+rVV10": "150 and 250 to 400 °C", "optB88-vdW": "200 to 350 °C", "RPBE": "100 to 400 °C", "agreement": "All have one, and share 250 to 350 °C.", "rev-vdW-DF2, if every adsorbate crowds every other": "150 to 175 and 350 to 375 °C", "rev-vdW-DF2, if a metal atom can join or leave the film with one halogen, as at a kink": "125 and 225 to 350 °C", "what the precursor's own deposition leaves of each window if its carbon can also become graphite with no barrier": {"rev-vdW-DF2": "125 and 225 to 350 °C", "r²SCAN+rVV10": "150 and 250 to 400 °C", "optB88-vdW": "200 to 350 °C", "RPBE": "100 to 400 °C"}, "self-limited growth, without the window's other conditions": {"rev-vdW-DF2": "125 and 175 to 350 °C", "r²SCAN+rVV10": "150 and 200 to 400 °C", "optB88-vdW": "150 to 350 °C", "RPBE": "100 to 400 °C"}}}